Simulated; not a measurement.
{"subject": "Diffusion of one Na adatom on Mo(100)", "series": ["Adatoms on Mo(100), in which the adatom changes", "Na adatoms on metals' bcc (100) faces, in which the substrate's metal changes"], "substrate": "The cell has Mo₉₆ and one adatom, in 12.52 × 12.52 Å at 90°, and is 23.3 Å high. It was cut from the bcc crystal (a = 3.130 Å in PBEsol), and its lowest 32 atoms are held. The clean slab was relaxed in each semilocal method, also from one random shake, which found nothing lower by over 0.02 eV. No other reconstruction was tried, whatever the real face does.", "method": {"PBEsol": "Plane-wave PAW in the DFT code, with a cutoff of 420 eV (the middle of a smooth one), 3 × 3 k-points centred on Γ, Gaussian smearing of 0.15 eV extrapolated to zero, and a dipole correction. Sites and saddles were run without spin, unless a test of each found a lower magnetic state. Each site and saddle is converged to 0.03 eV/Å on DFT's own forces, and each saddle's DFT curvature along its path is negative or nearly zero, unless a doubt says otherwise. Forces had an SCF tolerance of 1e-6 eV an atom, which is looser than the default. Each energy had the default, and the program's search for lower electronic states. In a magnetic slab that search keeps the order of the slab's moments.", "r²SCAN+rVV10": "Converged in the same way at its own lattice constant (+0.4%), with a cutoff of 450 eV. Its points began at PBEsol's, and it had no search of its own for other sites or paths.", "RPBE": "Converged in the same way at its own lattice constant (+1.4%), with a cutoff of 420 eV. Its points began at PBEsol's, and it had no search of its own for other sites or paths.", "search": "The learned potential PET-MAD-S v1.6.0 and then PET-OMat-S v1.0.0, corrected to this case's 30 PBEsol points, proposed the structures. From 9 unlike places it found 1 site and traced 2 paths between sites, and 6 exchanges with one surface atom, of which DFT followed the lowest if it came within about 0.6 eV of the hops. Every energy here is DFT's, but which sites a saddle joins, and the stability of each point in other directions, rest on that corrected potential. An exchange that DFT didn't follow can still end far below the adatom's lowest site.", "left_out": "The energies have no zero-point or thermal part, and no spin–orbit coupling. The cell is neutral, and the surface has no defects but those named."}, "known_errors": ["Against 87 measured barriers on flat faces, mostly of metals, r²SCAN+rVV10's median error is 26% (0.08 eV), more often too high than too low, which misses our mark of 20%. Between cases that share an adatom or a substrate and differ by over 0.1 eV, it has the right order in 169 of 186 pairs, with a mean error of 47% of the mean difference. The measurements have errors too, and those of different laboratories sometimes differ severalfold. On the 67 that all three have, the median errors are 25% in r²SCAN+rVV10, 26% in PBEsol and 19% in RPBE.", "Against 26 measured adsorption energies of metal atoms, nearly all on metals, r²SCAN+rVV10's median error is 26% (0.53 eV; always guessing the measured median gives 15%), and it binds too strongly in 21. That misses our mark of 10%.", "A harder search from other starts, begun on another potential, was made for 24 random cases of this sort. It changed none of 31 barriers by over 0.03 eV, and 2 more had a value in only one of the searches. Rearranged structures are only met by chance, and it met one over 0.1 eV below the usual search's lowest in 1 of those cases. In one its lowest site was 1.6 eV (20%) higher.", "In 15 random cases on flat metals, two more layers with a finer k-mesh and more vacuum changed barriers by a mean of 0.01 eV (2% of their mean size) and at most 0.03 eV, and adsorption energies by a mean of 0.04 eV (1% or less of their mean size) and at most 0.14 eV. In 1 case the larger cell gave no barrier. In one more the two cells' lowest sites were unlike structures, 2.8 eV apart.", "In 11 random cases on flat metals, a wider cell changed barriers by a mean of 0.01 eV (3% of their mean size) and at most 0.07 eV, and adsorption energies by a mean of 0.04 eV (1% of their mean size) and at most 0.11 eV. In one more the two cells' lowest sites were unlike structures, 1.1 eV apart."], "meanings": "An adsorption energy is from the clean slab and the free atom, and is negative where the atom binds. A barrier for hopping is the highest saddle on the lowest route that was found from the adatom's lowest site to a copy of it, less that site's energy. A structure counts as rearranged, and not as a site, if an atom of the slab has left its place, or if the adatom lies over 2 Å below where it would touch the slab from above (by covalent radii).", "doubts": ["Some of these results are doubtful; see the notes after them."], "energies_eV": {"barrier for hopping, in the easiest direction": {"PBEsol": 0.119, "r²SCAN+rVV10": 0.099, "RPBE": 0.111}, "adsorption energy": {"PBEsol": -1.989, "r²SCAN+rVV10": -2.018, "RPBE": -1.675}}, "not_found": ["PBEsol has no barrier for hopping in any other direction, as it didn't converge on a saddle at the top of the path."], "agreement_between_methods": ["The barrier for hopping spans 0.020 eV among these 3 methods, or 18% of their mean size.", "The adsorption energy spans 0.343 eV among these 3 methods, or 18% of their mean size.", "They agree on the sign of each energy that more than one of them gives."], "rates_per_second": {"about": "At 25, 100, 250 and 400 °C, for crossing one copy of that saddle from the site that its barrier counts from, by transition-state theory with no tunnelling or recrossing. Every method takes PBEsol's prefactors, which treat the adatom alone, on a held slab, as a quantum harmonic oscillator. The prefactors haven't been checked against measurements, and an error of 0.1 eV in a barrier changes a rate 49-fold at 25 °C and 5.6-fold at 400 °C.", "hopping, in the easiest direction": {"prefactor": "1.9e12, 1.9e12, 1.9e12, 1.9e12 (from vibrations of 2.1, 2.2 and 4.1 THz at the site, and 2.3 and 4.3 THz across the saddle)", "note": "The barrier is under 3 kT from 250 °C in PBEsol, r²SCAN+rVV10 and RPBE. The motion is then no longer by separate hops, and the rate is only a scale.", "PBEsol": "1.9e10, 4.7e10, 1.4e11, 2.4e11", "r²SCAN+rVV10": "4.0e10, 8.7e10, 2.1e11, 3.4e11", "RPBE": "2.5e10, 6.0e10, 1.6e11, 2.8e11", "fastest_over_slowest": "2.2, 1.9, 1.6, 1.4"}}, "routes_in_PBEsol": {"barrier for hopping, in the easiest direction": "On the corrected potential the route has 2 moves, of 2.8 and 2.8 Å, and advances by (3.1, -3.1) Å."}, "sites_and_saddles_in_PBEsol": {"lowest site": {"place": "a fourfold hollow", "nearest_neighbours_A": "1 Mo at 3.31, 1 Mo at 3.33, 1 Mo at 3.34, 1 Mo at 3.35, 1 Mo at 3.95", "height_over_the_clean_slab's_outermost_atom_A": 2.5, "most_displaced_atom_of_the_slab": "Mo, by 0.07 Å", "adatom's_Bader_charge_e": 0.71, "adatom's_Hirshfeld_moment_muB": 0.0, "change_in_the_work_function_eV": -0.48, "atoms_around_the_adatom_A": "Na 0.00 0.00 0.00; Mo 1.55 1.55 -2.47; Mo -1.55 -1.55 -2.50; Mo -1.21 1.88 -2.48; Mo 1.89 -1.21 -2.48; Mo 0.16 0.15 -3.94"}, "saddle of the hop in the easiest direction": {"energy_over_the_lowest_site_eV": 0.119, "place": "a bridge", "nearest_neighbours_A": "2 Mo at 3.15", "height_over_the_clean_slab's_outermost_atom_A": 2.62, "most_displaced_atom_of_the_slab": "Mo, by 0.10 Å", "adatom's_Bader_charge_e": 0.71, "adatom's_Hirshfeld_moment_muB": 0.0, "change_in_the_work_function_eV": -0.53, "adatom's_rough_share_of_the_motion_along_the_path": 0.99, "atoms_around_the_adatom_A": "Na 0.00 0.00 0.00; Mo -0.15 -1.73 -2.63; Mo 0.15 1.74 -2.63; Mo 2.90 1.41 -2.58; Mo -2.90 -1.40 -2.58; Mo 1.55 -0.01 -4.07; Mo -1.55 0.02 -4.07; Mo 3.24 -1.39 -2.61; Mo -3.24 1.39 -2.61"}}, "clean_surface": {"work_function_eV": {"PBEsol": 4.1, "r²SCAN+rVV10": 4.1, "RPBE": 3.81}, "top_layer's_d_band_centre_from_the_Fermi_level_eV": {"PBEsol": {"Mo": -0.02}}, "largest_Hirshfeld_moment_of_an_atom_muB": {"PBEsol": 0.0, "r²SCAN+rVV10": 0.69, "RPBE": 0.0}}, "free_atom": {"moment_muB": {"PBEsol": 1.0, "r²SCAN+rVV10": 1.0, "RPBE": 1.0}}, "notes_on_the_results": {"doubts": ["The clean slab is magnetic in r²SCAN+rVV10 (up to 0.69 μB on an atom), but not in PBEsol and RPBE. That magnetism may be an error of the functional, which its values then carry."]}, "run_times": ["r²SCAN+rVV10 relaxation of a bulk metal in the DFT code (1 atoms): 9 s on 8 vCPUs (AMD EPYC).", "r²SCAN+rVV10 relaxation of a clean slab (96 atoms): 3,451 s on 16 vCPUs (AMD EPYC).", "PBEsol relaxation of a bulk metal in the DFT code (1 atoms): 7 s on 8 vCPUs (AMD EPYC).", "PBEsol relaxation of a clean slab, 2 runs (96 atoms): 278 to 531 s each on 16 vCPUs (AMD EPYC).", "search for sites and paths on the learned potential PET-MAD-S v1.6.0 (97 atoms): 400 s on 8 vCPUs (AMD EPYC).", "PBEsol single points that steer the search in the DFT code, 5 runs (97 atoms): 15 to 21 s each on one H100.", "search for sites and paths on the learned potential PET-OMat-S v1.0.0, corrected to the DFT points so far, 4 runs (97 atoms): 96 to 773 s each on 8 vCPUs (AMD EPYC, Intel Xeon).", "PBEsol points that settle a minimum, and its search for lower states, in the DFT code (97 atoms): 45 s on one H100.", "PBEsol points that settle a saddle, and its search for lower states, in the DFT code, 3 runs (97 atoms): 27 to 44 s each on one H100.", "PBEsol single point of a clean slab, with the search for lower states, in the DFT code (96 atoms): 424 s on 16 vCPUs (AMD EPYC).", "PBEsol states of a free atom in the DFT code (1 atoms): 9 s on 8 vCPUs (AMD EPYC).", "PBEsol single points for the adatom's vibrations in the DFT code, 2 runs (97 atoms): 27 to 31 s each on one H100.", "r²SCAN+rVV10 single point of a clean slab, with the search for lower states, in the DFT code (96 atoms): 1,305 s on 16 vCPUs (AMD EPYC).", "r²SCAN+rVV10 states of a free atom in the DFT code (1 atoms): 26 s on 8 vCPUs (AMD EPYC).", "r²SCAN+rVV10 points that settle a minimum, and its search for lower states, in the DFT code (97 atoms): 130 s on one H100.", "r²SCAN+rVV10 points that settle a saddle, and its search for lower states, in the DFT code (97 atoms): 69 s on one H100.", "RPBE relaxation of a bulk metal in the DFT code (1 atoms): 7 s on 8 vCPUs (AMD EPYC).", "RPBE relaxation of a clean slab, 2 runs (96 atoms): 254 to 824 s each on 16 vCPUs (AMD EPYC).", "RPBE single point of a clean slab, with the search for lower states, in the DFT code (96 atoms): 613 s on 16 vCPUs (AMD EPYC).", "RPBE states of a free atom in the DFT code (1 atoms): 10 s on 8 vCPUs (AMD EPYC).", "RPBE points that settle a minimum, and its search for lower states, in the DFT code (97 atoms): 64 s on one H100.", "RPBE points that settle a saddle, and its search for lower states, in the DFT code (97 atoms): 95 s on one H100."]}